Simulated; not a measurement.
{"material": "amorphous As₂₉Se₅₅Te₁₆", "family": "selector and phase-change alloys", "design": {"base": "Se", "second": "As", "second_percent": 29, "third": "Te", "third_percent": 16, "fourth": null, "fourth_percent": 0}, "nominal_atomic_percent": {"As": 29.0, "Se": 55.0, "Te": 16.0}, "method": "One cell of this glass, which learned potentials quenched from the melt and DFT then relaxed. One cell's values scatter about the glass's. The melts were cooled under a load, which was chosen to bring six trial glasses near their measured densities. So fast a quench leaves more disorder than a real glass has, and the composition may really crystallise or unmix. VASP then calculated the cells in r²SCAN+rVV10 at one k-point, without spin. A cell counts as relaxed if no force is over 0.15 eV/Å. A learned potential proposes how the ions follow a strain or a field, and directions in which it slides are pinned. That can leave one cell's modulus a fifth too high. The moduli are Voigt's averages, an upper bound. Neighbours are counted within 0.4 Å of the sum of their covalent radii but not across four-membered rings, and their means are over the atoms. The mean bond length averages each kind of bond's median. The formation energy is from the elements' crystals and molecules, whose runs had their own cutoff and k-meshes, with no correction. The electrons' responses are plain r²SCAN's. The spectrum is of independent electrons on a finer mesh, with the empty bands raised by HSE06's shift. Tauc's line is fitted where α is 100,000 to 400,000 per cm. The index is at 1550 nm, from that spectrum alone. The index leaves out the defects' absorption, below the Tauc gap or under 0.25 eV in r²SCAN. A nearly gapless cell's index can be a fifth from the others'.", "check_against_measurements": {"summary": "Against measurements on chalcogenide films and glasses, this method's mean error, and its root-mean-square error in a change, were: density 3% low and 4% (32 cases, and 1 with no value); Young's modulus 14% low and 20% (32 cases); index 7% high and 11% (18 cases); dielectric constant κ 4% high and 24% (8 cases, and 2 with no value); Tauc gap 22% low and 29% (27 cases). Over amorphous materials of all sorts, they were 1% high and 2% for 50 bond lengths, and 1% high and 13% for 53 coordination numbers. Between like materials the Tauc gap did no better than predicting no change. There were too few cases to judge dielectric constant κ. No formation energy or thermal conductivity was compared.", "properties": {"density": {"bar": "met", "least_change_taken_as_resolved": "10%"}, "Young's modulus": {"bar": "missed, with an error in a change of 20%, against a bar of 13% and 44% for predicting no change", "least_change_taken_as_resolved": "22%"}, "refractive index": {"bar": "missed, with an error in a change of 11%, against a bar of 3.5% and 22% for predicting no change", "least_change_taken_as_resolved": "13%"}, "mean bond length": {"bar": "missed, with an error in a change of 2.7% among films, against a bar of 2% and 22% for predicting no change", "least_change_taken_as_resolved": "4%"}, "mean coordination number": {"bar": "missed, with an error in a change of 13% (15% among films), against a bar of 10% and 69% for predicting no change", "least_change_taken_as_resolved": "17%"}}, "failed": {"Tauc gap, between like materials": "an error in a change of 29%, against a bar of 9% and 24% for predicting no change"}}, "atoms_in_the_cell": {"As": 28, "Se": 54, "Te": 16}, "density_g_per_cm3": 4.735, "youngs_modulus_gpa": 15.24, "mean_coordination": 2.347, "mean_bond_length_angstrom": 2.487, "formation_energy_ev_per_atom": 0.017, "refractive_index": 3.222, "tauc_gap_ev": 1.268, "bulk_modulus_gpa": 13.632, "shear_modulus_gpa": 5.801, "hse06_gap_between_levels_at_gamma_ev": 0.553, "failures": ["It gave no response to a field. Its gap in r²SCAN is under 0.25 eV, which is too narrow for a finite field."], "structure_from_the_learned_potential": {"cubic_cell_side_angstrom": 14.354, "positions_angstrom": {"As": [[3.406, 5.64, 13.502], [0.81, 2.454, 3.516], [0.493, 11.569, 12.576], [2.941, 1.159, 10.733], [7.411, 3.11, 12.371], [6.517, 11.38, 10.963], [5.107, 0.57, 13.73], [4.786, 7.649, 2.152], [0.668, 3.828, 12.654], [12.979, 4.001, 5.485], [5.211, 6.221, 7.595], [8.552, 11.061, 8.606], [10.184, 5.216, 8.197], [1.033, 5.171, 10.581], [6.992, 3.71, 9.115], [14.307, 13.059, 9.529], [10.929, 13.679, 3.5], [10.32, 5.901, 1.733], [6.623, 6.077, 13.764], [0.611, 9.407, 4.67], [11.666, 6.643, 10.824], [8.128, 6.208, 5.557], [4.365, 1.149, 7.658], [5.604, 12.83, 3.85], [12.365, 10.659, 3.908], [8.881, 8.469, 11.681], [10.226, 2.272, 0.719], [11.244, 1.353, 11.548]], "Se": [[6.046, 4.104, 6.856], [13.224, 12.882, 3.834], [8.377, 11.523, 6.238], [14.22, 7.609, 6.194], [14.145, 1.638, 10.572], [11.999, 9.512, 11.802], [7.107, 7.112, 1.544], [6.156, 7.543, 5.755], [10.233, 11.406, 3.036], [2.161, 13.632, 0.978], [11.89, 13.472, 12.302], [1.8, 9.623, 12.071], [11.462, 4.279, 10.026], [11.808, 2.854, 13.335], [14.221, 0.086, 1.024], [6.571, 9.765, 9.116], [13.919, 11.139, 0.368], [11.929, 12.827, 10.044], [8.73, 4.959, 13.338], [0.204, 3.618, 7.326], [6.272, 2.593, 0.075], [3.03, 5.634, 6.789], [0.08, 2.383, 1.211], [3.372, 2.856, 9.089], [5.301, 0.673, 11.346], [11.904, 6.717, 0.001], [13.997, 7.048, 11.204], [6.628, 7.997, 12.336], [3.24, 11.676, 6.376], [3.941, 5.795, 3.433], [12.988, 1.746, 4.65], [0.788, 8.281, 2.585], [9.117, 8.177, 4.567], [0.467, 10.757, 8.731], [3.684, 7.926, 0.058], [3.045, 6.348, 11.188], [1.162, 5.542, 14.298], [8.722, 10.863, 11.92], [11.609, 3.946, 2.129], [2.819, 2.815, 12.743], [3.02, 1.125, 5.594], [8.79, 2.282, 8.565], [6.807, 13.174, 13.95], [11.245, 0.105, 1.141], [5.552, 12.184, 6.202], [7.529, 13.047, 9.533], [13.905, 13.96, 7.319], [0.392, 4.763, 4.029], [11.196, 7.411, 8.579], [2.453, 10.612, 10.052], [7.617, 14.082, 3.706], [3.257, 13.696, 8.678], [2.361, 13.108, 13.058], [8.144, 5.846, 9.329]], "Te": [[1.731, 7.558, 7.887], [8.007, 1.047, 6.138], [5.184, 11.351, 0.433], [3.36, 3.621, 2.197], [4.745, 1.874, 3.858], [7.79, 4.56, 3.437], [8.84, 0.923, 12.615], [6.582, 10.657, 2.657], [10.578, 12.803, 6.665], [12.059, 10.487, 6.596], [1.588, 10.695, 1.928], [9.546, 2.727, 4.537], [3.222, 9.597, 4.79], [13.03, 1.868, 8.374], [10.647, 8.872, 13.784], [11.327, 7.182, 3.854]]}}, "structure_relaxed_by_dft": {"cubic_cell_side_angstrom": 14.337, "positions_angstrom": {"As": [[3.034, 5.263, 13.463], [1.013, 2.736, 3.607], [0.489, 11.476, 12.714], [2.933, 0.875, 10.333], [7.388, 3.152, 12.454], [6.346, 11.684, 11.046], [4.855, 0.643, 13.488], [4.862, 7.86, 2.024], [0.19, 4.0, 12.181], [12.954, 4.066, 5.553], [5.252, 5.884, 7.705], [8.732, 11.237, 8.695], [10.365, 5.17, 8.182], [0.91, 5.611, 10.158], [7.143, 3.42, 9.076], [14.248, 13.032, 9.545], [11.016, 13.742, 3.507], [10.441, 6.024, 1.746], [6.478, 6.143, 13.721], [0.65, 9.223, 4.71], [11.653, 7.095, 10.818], [8.245, 6.194, 5.612], [4.588, 1.188, 7.475], [5.37, 12.544, 3.886], [12.36, 10.635, 4.015], [8.153, 8.637, 11.099], [10.308, 2.411, 0.9], [11.183, 1.321, 11.659]], "Se": [[6.237, 3.878, 6.802], [13.246, 12.862, 3.931], [8.535, 11.505, 6.345], [14.133, 7.511, 6.421], [14.052, 1.588, 10.529], [11.58, 9.449, 11.621], [7.172, 7.556, 1.172], [6.244, 7.446, 6.107], [10.248, 11.427, 3.128], [2.372, 13.437, 1.127], [11.953, 13.488, 12.498], [2.013, 9.689, 12.227], [11.817, 4.274, 9.856], [11.814, 2.913, 13.377], [0.299, 0.163, 1.578], [6.776, 9.71, 9.304], [13.905, 10.99, 0.515], [11.941, 12.689, 10.29], [8.627, 5.028, 13.415], [0.285, 3.515, 7.264], [6.033, 2.552, 0.056], [3.128, 5.34, 6.624], [0.583, 2.464, 1.244], [3.273, 2.74, 8.853], [5.277, 0.926, 11.17], [12.025, 7.017, 0.181], [14.018, 7.547, 10.895], [6.101, 7.649, 11.855], [3.278, 11.305, 6.434], [4.573, 5.901, 3.444], [13.061, 1.895, 4.568], [0.754, 7.978, 2.659], [9.08, 8.219, 4.612], [0.566, 10.737, 8.791], [3.527, 7.608, 0.111], [3.028, 6.242, 11.06], [0.729, 5.606, 13.96], [8.231, 10.774, 12.266], [11.778, 4.074, 2.127], [2.16, 2.817, 12.493], [3.455, 0.869, 5.336], [9.049, 2.11, 8.435], [6.491, 13.108, 13.669], [11.472, 0.303, 1.28], [5.613, 11.776, 6.181], [7.504, 13.169, 9.555], [13.697, 13.895, 7.371], [0.357, 4.988, 4.111], [10.944, 7.513, 8.535], [2.508, 10.725, 10.158], [7.016, 14.255, 3.611], [3.409, 13.669, 8.473], [2.153, 13.264, 13.127], [8.289, 5.501, 9.443]], "Te": [[1.857, 7.216, 7.85], [8.155, 1.06, 6.184], [5.048, 11.225, 0.371], [3.266, 4.111, 2.19], [4.932, 1.782, 3.45], [7.773, 4.584, 3.505], [8.816, 0.971, 12.845], [6.731, 10.776, 2.483], [10.791, 12.859, 6.862], [12.102, 10.451, 6.708], [1.595, 10.31, 1.943], [9.611, 2.731, 4.413], [3.229, 9.031, 5.254], [12.853, 2.059, 8.404], [10.418, 8.913, 13.82], [11.305, 7.205, 4.0]]}}, "run_times": ["melt and quench on a learned NEP in LAMMPS, and an anneal on PET-MAD-S 1.6, 6 runs (98 to 102 atoms): 1,088 to 1,169 s each on 4 vCPUs (AMD EPYC).", "r²SCAN+rVV10 relaxation in VASP, 6 runs (98 to 102 atoms): 1,477 to 2,620 s each on 16 vCPUs (AMD EPYC, Intel Xeon).", "r²SCAN response to a field in VASP, with no result, 3 runs: 48 to 137 s each on 16 vCPUs (AMD EPYC).", "r²SCAN+rVV10 elastic constants in VASP, 6 runs (98 to 102 atoms): 588 to 1,851 s each on 16 vCPUs (AMD EPYC, Intel Xeon).", "HSE06 levels in VASP, 4 runs (98 to 102 atoms): 191 to 259 s each on 16 vCPUs (AMD EPYC, Intel Xeon).", "r²SCAN optical spectrum in VASP, 4 runs (98 to 102 atoms): 397 to 1,411 s each on 16 vCPUs (AMD EPYC, Intel Xeon).", "r²SCAN response to a field in VASP (102 atoms): 6,964 s on 16 vCPUs (AMD EPYC).", "r²SCAN+rVV10 force constants in VASP (102 atoms): 715 s on 16 vCPUs (Intel Xeon)."]}